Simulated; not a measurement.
{"formula": "Li4MnPu3Se8", "space_group": "R-3m", "property": "relaxed structure and formation energy", "method": {"name": "r²SCAN", "program": "dft", "known_error": "On compounds of Pa to Cm in our tests, with or without rVV10, it missed over 50 measured formation enthalpies by 0.07 to 0.08 eV per atom and 147 volumes by 2.2% on average."}, "notes": ["A learned potential took the relaxation's first steps, and DFT finished it. No distortion of lower symmetry was looked for, except any that an order of spins or orbitals brings, so the crystal may be unstable against one.", "The values with spin–orbit coupling rest on a further run, with no atom moved and the spins started along c. All the others leave it out. With Pa to Cm we haven't tested the coupling's effect on the formation energy against measurement, and it can differ much between functionals and between programs.", "The hull is built from a list of measured and predicted phases of these elements, in the same method. Most of those were relaxed by a learned potential and then loosely by DFT, which in a few left the potential's cell as it was.", "In our tests the cohesive energies of 22 transition metals missed by 0.4 eV per atom on average, and a compound carries its elements' errors in proportion.", "In our tests the cohesive energies of Th to Cm missed by up to 1 eV per atom.", "The density takes Pu's mass number as 244.", "The states at the Fermi level are averaged over about 0.1 eV.", "A label such as Li1 counts that element's sites, in the structure's order.", "Our list of phases has no other structure of this formula, so none was compared.", "A partly filled 5f shell has several states in r²SCAN, and a calculation can end in one that is up to 0.1 eV per atom above the lowest, with another gap and another ranking of the magnetic orders.", "The moments on plutonium are the spins alone, without the orbital moment, which opposes the spin and is usually as large or larger. The real moments on plutonium, and their order, may be quite different, or they may vanish. With five 5f electrons plutonium's real moment is about 1 μB at most, and with six it is zero, so a larger spin here doesn't mean a larger real moment.", "Plutonium has no stable isotope, so this crystal is radioactive.", "Without a U, r²SCAN can turn an insulating sulfide or selenide with moments into a metal, as r²SCAN did GaV₄S₈ in our tests, though most such metals had no gap in HSE06 either.", "r²SCAN can give a metal moments that are too large, or that the real one lacks, and can choose the wrong order."], "caution": "Some of these results are doubtful; see the notes after them.", "structure": {"cell": {"a": 8.146, "c": 19.332}, "sites": [["Li", "3a", 0, 0, 0], ["Li", "9e", 0.5, 0, 0], ["Mn", "3b", 0, 0, 0.5], ["Pu", "9d", 0.5, 0, 0.5], ["Se", "6c", 0, 0, 0.2534], ["Se", "18h", 0.161, 0.839, 0.5823]], "relaxed_in": "r²SCAN", "before_relaxation": {"source": "a calculated one from the Alexandria database", "space_group": "R-3m", "cell": {"a": 8.093, "c": 19.208}, "sites": [["Li", "3a", 0, 0, 0], ["Li", "9e", 0.5, 0, 0], ["Mn", "3b", 0, 0, 0.5], ["Pu", "9d", 0.5, 0, 0.5], ["Se", "6c", 0, 0, 0.2524], ["Se", "18h", 0.1598, 0.8402, 0.5826]]}}, "values": {"formation_energy_eV_per_atom": -1.569, "energy_above_hull_meV_per_atom": 7, "cohesive_energy_eV_per_atom": 4.04, "band_gap_eV": 0.0, "states_at_fermi_level_per_eV_per_atom": 0.53, "unenhanced_sommerfeld_coefficient_mJ_per_K2_per_mol_of_atoms": 1.25, "density_g_per_cm3": 6.49, "volume_Å3_per_atom": 23.14, "magnetic_order": "ferromagnetic", "kind_of_order_is_decided_in_this_method": false, "net_moment_μB_per_formula_unit": 19.0, "formation_energy_with_spin_orbit_eV_per_atom": -1.569, "band_gap_with_spin_orbit_eV": 0.0, "states_at_fermi_level_with_spin_orbit_per_eV_per_atom": 0.31, "dimensions_of_bonding": 3, "is_polar": false, "nearest_neighbours_Å": {"Mn–Se": 2.77, "Li–Se": 2.81, "Pu–Se": 2.87}, "neighbours": {"Li1": "6 Se at 2.93 Å [LiSe₆ octahedron]", "Li2": "6 Se (2 at 2.81 and 4 at 2.83 Å) [LiSe₆ octahedron]", "Mn": "6 Se at 2.77 Å [MnSe₆ octahedron]", "Pu": "6 Se (4 at 2.87 and 2 at 2.89 Å) [PuSe₆ octahedron, angles 86 to 94°]", "Se1": "3 Li at 2.81 Å and 3 Pu at 2.89 Å", "Se2": "1 Mn at 2.77 Å, 3 Li (2 at 2.83 and 1 at 2.93 Å) and 2 Pu at 2.87 Å"}, "shortest_distances_of_other_pairs_Å": {"Li–Mn": 3.99, "Li–Pu": 3.99}, "lowest_mixture_of_other_formulas": [{"formula": "Li2Se", "space_group": "Fm-3m", "share_of_atoms": 0.375, "formation_energy_eV_per_atom": -1.429, "structure_is_from": "the Materials Project"}, {"formula": "Pu2Se3", "space_group": "Pnma", "share_of_atoms": 0.312, "formation_energy_eV_per_atom": -1.955, "structure_is_from": "the Materials Project"}, {"formula": "PuSe2", "space_group": "P2_1/c", "share_of_atoms": 0.188, "formation_energy_eV_per_atom": -1.661, "structure_is_by_analogy": true}, {"formula": "MnSe", "space_group": "F-43m", "share_of_atoms": 0.125, "formation_energy_eV_per_atom": -0.94, "structure_is_from": "the Materials Project"}], "energy_above_that_mixture_meV_per_atom": 7}, "notes_on_the_results": {"notes": ["Through its 6 Se, Li1 shares edges with 6 Li and 6 Pu, and corners with 6 Mn. Through its 6 Se, Li2 shares edges with 6 Li, 2 Mn and 4 Pu, and corners with 6 Pu. Through its 6 Se, Mn shares edges with 6 Li and 6 Pu, and corners with 6 Li. Through its 6 Se, Pu shares edges with 6 Li, 2 Mn and 4 Pu, and corners with 6 Li.", "The formation energy is relative to bcc Li, antiferromagnetic δ-Mn (lower in r²SCAN than its usual form), distorted δ-Pu (not its usual form, antiferromagnetic in r²SCAN, unlike the real metal) and trigonal Se.", "The MnSe in the mixture lies 40 meV per atom below its usual form, which is in space group Fm-3m (COD 1541251).", "The magnetic order is undecided, since the lowest states are too close to rank with confidence.", "Any gap is under 0.05 eV. Its Fermi level lies less than 0.1 eV below a gap of about 0.3 eV, with 1 hole between them for every 16 atoms. r²SCAN puts the filled 5f levels of plutonium too high and the empty ones too low, which can close a gap, and then makes its magnetic order unreliable.", "Spin–orbit coupling's change in the states at the Fermi level is so large that it may come from a sharp peak in the density of states, and is then unreliable."]}, "run_times": {"relaxation_and_ground_state": ["The learned potential PET-OMat, first guess at the structure, which DFT may not use (16 atoms): 10 s on 4 vCPUs (Intel Xeon).", "r²SCAN single point, 3 runs (16 atoms, spin-polarised): from 65 s (3×3×3 k-mesh) to 1.7 min (98 k-points, light settings) on 4 vCPUs (Intel Xeon), summing to 4.0 min.", "r²SCAN single point, 15 runs (spin-polarised): from 9 s (16 atoms, 108 k-points, light settings) to 12 min (32 atoms, 54 k-points, light settings) on 16 vCPUs, summing to 35 min.", "r²SCAN single point (64 atoms, 64 k-points, spin-polarised, light settings): 33 min on 32 vCPUs (Intel Xeon).", "r²SCAN relaxation (16 atoms, 5×5×5 k-mesh, spin-polarised, 6 steps): 4.1 min on 16 vCPUs (Intel Xeon).", "r²SCAN single point with band energies, 2 runs (16 atoms, 676 k-points, spin-polarised): 2.2 min (bands at 14 k-points) and 3.5 min (bands at 91 k-points) on 16 vCPUs (Intel Xeon).", "r²SCAN single point with density of states (16 atoms, 4×4×4 k-mesh, 8×8×8 k-mesh for the density of states, spin-polarised): 62 s on 16 vCPUs (Intel Xeon).", "r²SCAN+SOC single point with density of states (16 atoms, 4×4×4 k-mesh, 8×8×8 k-mesh for the density of states): 10 min on 16 vCPUs (Intel Xeon).", "Together these used 33 vCPU-hours."]}}